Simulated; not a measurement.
{"formula": "NaMnCl4", "space_group": "C2/c", "property": "electric field gradients and quadrupole couplings", "method": {"name": "r²SCAN+U+rVV10 (U = 1.7 eV on Mn)", "program": "dft", "known_error": "In our tests on 74 crystals, none a known magnet or with a U, 83 quadrupole couplings lay typically 10% from the measured ones, but small ones can be far off, and in four salts with nearly degenerate d orbitals Fe's Mössbauer splittings were mostly 1.6 to 3 times too large."}, "notes": ["The gradients are for atoms at rest. Vzz is the tensor's principal value of largest size. A coupling is the size of eQVzz/h, for the isotope's tabulated quadrupole moment Q (Stone, IAEA, INDC(NDS)-0833, 2021). A site's number counts its element's sites in the structure's order.", "The gradients are those of the magnetic state, whose order, uneven filling of the orbitals or slight distortion can give a site a gradient or an asymmetry that the structure's symmetry forbids. Where it makes a site's atoms differ, the largest is given. An NQR line leaves out the hyperfine field of that order, which would split it.", "The remaining notes are on the crystal's structure and ground state.", "In our tests on five chlorides and bromides, the gap in r²SCAN with a U was up to 1.5 eV too narrow.", "r²SCAN+U+rVV10 can choose the wrong magnetic order, or give one to a crystal that really has none."], "caution": "Some of these results are doubtful; see the notes after them.", "structure": {"cell": {"a": 15.344, "b": 3.746, "c": 11.657, "beta": 122.59}, "sites": [["Na", "4e", 0, 0.2426, 0.25], ["Mn", "4c", 0.25, 0.25, 0], ["Cl", "8f", 0.0849, 0.2557, 0.955], ["Cl", "8f", 0.2033, 0.1727, 0.3323]], "relaxed_in": "r²SCAN+U+rVV10 (U = 1.7 eV on Mn)", "starting_structure": "a calculated one from the Alexandria database"}, "values": {"sites": {"Na": {"Vzz_1e21_V_per_m2": -0.58, "asymmetry": 0.5, "isotope": "23Na", "quadrupole_coupling_size_MHz": 1.45, "highest_NQR_line_MHz": 0.754}, "Mn": {"Vzz_1e21_V_per_m2": 1.32, "asymmetry": 0.84, "isotope": "55Mn", "quadrupole_coupling_size_MHz": 10.5, "highest_NQR_line_MHz": 2.85}, "Cl1": {"Vzz_1e21_V_per_m2": 15.8, "asymmetry": 0.18, "Vzz_axis": "towards a neighbouring Mn", "isotope": "35Cl", "quadrupole_coupling_size_MHz": 31.3, "highest_NQR_line_MHz": 15.7}, "Cl2": {"Vzz_1e21_V_per_m2": 13.6, "asymmetry": 0.62, "Vzz_axis": "towards a neighbouring Mn", "isotope": "35Cl", "quadrupole_coupling_size_MHz": 26.9, "highest_NQR_line_MHz": 14.3}}}, "ground_state": {"method": "r²SCAN+U+rVV10", "program": "dft", "energy_above_hull_meV_per_atom": 7, "magnetic_order": "antiferromagnetic"}, "notes_on_the_results": {"notes": ["By Löwdin's projections, Cl1's p orbital along the axis of Vzz holds 1.68 electrons, and the two across it 1.94 each on average; Cl2's p orbital along the axis of Vzz holds 1.69 electrons, and the two across it 1.91 each on average. These counts move charge from anions to cations, so they compare only between sites with like neighbours, and to about 0.03 electron. In our tests such counts followed large changes of a gradient, but not always those of about 10%.", "Where the asymmetry is near 1, Vzz's sign and axis say little.", "The remaining notes are on the crystal's structure and ground state.", "Learned potentials relaxed some other structures of this formula and put them higher, and DFT didn't calculate them, so one may still be lower.", "The electrons with a U may settle in several states, and this is the lowest that a search found in this cell."]}, "run_times": {"this_property": ["r²SCAN+U+rVV10 single point with electric field gradients (24 atoms, 72 k-points, spin-polarised): 53 s on 16 vCPUs (Intel Xeon).", "r²SCAN+U+rVV10 single point (24 atoms, 72 k-points, spin-polarised): 53 s on 16 vCPUs (AMD EPYC).", "Together these used 28 vCPU-minutes."]}}